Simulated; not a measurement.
{"formula": "CdAsBr", "space_group": "P2_1/m", "property": "spin–orbit splittings at the band edges", "method": {"name": "r²SCAN with spin–orbit coupling", "program": "dft", "known_error": "In our tests on 11 semiconductors with no atom heavier than tellurium, r²SCAN's split-off energies were typically 5% under the measured ones (in Carrier and Wei, arXiv:cond-mat/0403409), while its gaps are usually too narrow, and its spin splittings have had only one test against measurement (Sakano et al., arXiv:1205.3005)."}, "notes": ["The bands, and so the gap, were made self-consistent with spin–orbit coupling, with no atom moved.", "The crystal has an inversion, which with time reversal keeps every level twofold, so no band's spins are split.", "Coordinates of k are in the reciprocal axes of the conventional cell."], "caution": "The crystal's structure or ground state is in some doubt; see the notes after the results.", "values": {"r²SCAN_gap_without_the_coupling_eV": 0.45, "r²SCAN_gap_with_the_coupling_eV": 0.45, "valence_top_at": "Γ", "conduction_bottom_at": "zone-boundary point k = (0, 0, 0.5)", "valence_spin_splitting_meV": 0, "valence_spin_splitting_coefficient_α_eV_Å": 0, "conduction_spin_splitting_meV": 0, "conduction_spin_splitting_coefficient_α_eV_Å": 0}, "structure": {"cell": {"a": 4.526, "b": 3.807, "c": 10.058, "beta": 96.88}, "sites": [["Cd", "2e", -0.0078, 0.25, 0.2178], ["As", "2e", 0.4745, 0.25, 0.0772], ["Br", "2e", 0.7682, 0.25, 0.6229]], "relaxed_in": "r²SCAN+rVV10", "starting_structure": "a calculated one from the Alexandria database"}, "ground_state": {"method": "r²SCAN+rVV10", "program": "dft", "energy_above_hull_meV_per_atom": 85, "magnetic_order": "none"}, "notes_on_the_results": {"notes": ["Without the coupling, neither edge is a threefold level that lies clear of the other bands, so no split-off energy is given.", "The remaining notes are on the crystal's structure and ground state.", "The crystal's relaxation moved far from the starting structure.", "In r²SCAN+rVV10, a gap as narrow as this crystal's is often half the real one, or less."]}, "run_times": {"this_property": ["r²SCAN single point, 2 runs (6 atoms): 11 s (210 k-points) and 13 s (50 k-points) on 4 vCPUs (Intel Xeon).", "r²SCAN single point with band energies (6 atoms, 144 k-points, bands at 219 k-points): 4 s on 16 vCPUs (AMD EPYC).", "r²SCAN single point with band energies (6 atoms, 144 k-points, bands at 10 k-points): 9 s on 4 vCPUs (Intel Xeon).", "r²SCAN+SOC single point with band energies (6 atoms, 100 k-points, with a search for the band edges over many further k-points): 5 s on 16 vCPUs (AMD EPYC).", "Together these used 4.6 vCPU-minutes."]}}